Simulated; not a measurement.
{"formula": "Sr2Ca3Mg", "space_group": "Cmmm", "property": "plasma frequency and Fermi velocity", "method": {"name": "r²SCAN", "program": "The DFT code and BoltzTraP2 26.3.1", "known_error": "In our tests on 28 metals, its plasma frequencies missed the measured ones by 13% in the median and were mostly too high, most of all in the magnets Fe and FeSn, at 1.7 and 2.6 times the measured."}, "notes": ["BoltzTraP2 interpolated the bands from 3474 irreducible k-points. The sums over the Fermi surface are at 300 K, without spin–orbit coupling. The plasma frequency is Drude's, unscreened. All electrons are taken to have one mean free path λ, which isn't calculated. Correlations that make electrons heavier are left out."], "structure": {"cell": {"a": 5.861, "b": 17.613, "c": 10.072}, "sites": [["Sr", "2a", 0, 0, 0], ["Sr", "2d", 0, 0, 0.5], ["Sr", "4i", 0, 0.334, 0], ["Ca", "4l", 0, 0.5, 0.2729], ["Ca", "8n", 0, 0.1779, 0.2982], ["Mg", "4j", 0, 0.347, 0.5]], "relaxed_in": "r²SCAN", "starting_structure": "a calculated one from the Alexandria database"}, "values": {"plasma_frequency_eV": 2.65, "rms_fermi_velocity_1e5_m_per_s": 3.32, "resistivity_times_mean_free_path_1e-16_ohm_m2": 25.1, "lowest_plasma_frequency_eV": 2.6, "highest_plasma_frequency_eV": 2.72, "resistivity_times_mean_free_path_along_best_axis_1e-16_ohm_m2": 24.2, "resistivity_times_mean_free_path_along_worst_axis_1e-16_ohm_m2": 27.0}, "ground_state": {"method": "r²SCAN", "program": "dft", "energy_above_hull_meV_per_atom": 59, "magnetic_order": "none"}, "notes_on_the_results": {"notes": ["The plasma frequency is 2.72 eV along a, 2.64 along c and 2.60 along b, with a root mean square of 2.65. On their own k-mesh, these sums have 1.06 states per eV and atom at the Fermi level.", "The resistivity times λ is 24.2 × 10⁻¹⁶ Ω m² along c, 24.3 along a and 27.0 along b, with a harmonic mean of 25.1."]}, "run_times": {"this_property": ["r²SCAN single point with band energies, 12 runs (12 atoms, 96 k-points): from 6 s (bands at 34 k-points) to 86 s (bands at 1,737 k-points) on 16 vCPUs (AMD EPYC), summing to 7.2 min.", "BoltzTraP2, band interpolation and Boltzmann transport, 5 runs (12 atoms): from 3 s (10 bands, 34 irreducible k-points) to 13 s (11 bands, 1,326 irreducible k-points) on 4 vCPUs (AMD EPYC), summing to 27 s.", "BoltzTraP2, band interpolation and Boltzmann transport (12 atoms, 11 bands, 3,474 irreducible k-points): 42 s on 32 vCPUs (AMD EPYC).", "Together these used 2.3 vCPU-hours."]}}